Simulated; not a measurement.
{"formula": "Ba2ZnSe3", "space_group": "Pnma", "property": "band gap under pressure", "method": {"name": "r²SCAN+rVV10, from cells of slightly less and more volume with the shape and atoms relaxed, at 0 K", "program": "dft", "known_error": "In our tests of r²SCAN on nine mostly stiff crystals without moments, the gap's dE/d ln V was on average 1.0 eV from the measured one and its dE/dP 7 meV per GPa, though a soft crystal's error per GPa can be many times that."}, "notes": ["The remaining notes are on the crystal's structure and ground state.", "The gap in r²SCAN+rVV10 is typically 20 to 30% too narrow, by our tests."], "values": {"gap_slope_with_pressure_meV_per_GPa": -38.6, "gap_slope_with_log_volume_eV": 1.63, "least_direct_gap_slope_with_log_volume_eV": 1.63, "hydrostatic_bulk_modulus_GPa": 42.2}, "structure": {"cell": {"a": 9.105, "b": 4.402, "c": 17.648}, "sites": [["Ba", "4c", 0.0816, 0.25, 0.2121], ["Ba", "4c", 0.2505, 0.25, 0.9562], ["Zn", "4c", 0.1372, 0.25, 0.6355], ["Se", "4c", 0.1823, 0.25, 0.7731], ["Se", "4c", 0.375, 0.25, 0.5708], ["Se", "4c", 0.4934, 0.25, 0.1017]], "relaxed_in": "r²SCAN+rVV10", "starting_structure": "a calculated one from the Materials Project"}, "ground_state": {"method": "r²SCAN+rVV10", "program": "dft", "energy_above_hull_meV_per_atom": 0, "band_gap_eV": 2.12, "magnetic_order": "none"}, "notes_on_the_results": {"notes": ["With 2% less and more volume (steps of 0.02 in ln V), and the shape and atoms relaxed, the pressure changes by +0.89 and −0.80 GPa, which is a bulk modulus of 42.2 GPa. Each 1% of volume changes a by 0.40%, b by 0.30% and c by 0.31%.", "The r²SCAN+rVV10 gap changes by −34 meV when squeezed and by +31 meV when stretched, so dE/d ln V is 1.63 eV and dE/dP is −38.6 meV per GPa.", "The gap stays direct, so the least direct gap has nearly the same slope."]}, "run_times": {"this_property": ["r²SCAN+rVV10 relaxation in a fixed cell, 6 runs (24 atoms, 72 k-points): from 24 s (1 step) to 2.4 min (4 steps) on 16 vCPUs, summing to 6.6 min.", "r²SCAN+rVV10 single point with band energies, 3 runs (24 atoms, bands at 36 k-points): from 22 s (16 k-points) to 31 s (12 k-points) on 16 vCPUs (AMD EPYC), summing to 76 s.", "Together these used 2.1 vCPU-hours."]}}